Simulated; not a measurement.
{"formula": "Sr3TaAs3O", "space_group": "Pnma", "property": "band gap", "method": {"name": "HSE06, without phonons or spin–orbit coupling, but for the values that name the coupling", "program": "dft", "known_error": "In our tests on 150 semiconductors to which it gave 1 to 4 eV, HSE06 missed the measured gap by 0.3 eV on average, and was up to about 1 eV too narrow in ionic ones."}, "notes": ["HSE06's band edges were sought on its k-mesh, at points where the ground state's bands lie at or near their edges, and where its own levels pointed to a narrower gap. So a place that symmetry doesn't fix is usually taken from those bands, and is only rough.", "The change that spin–orbit coupling makes to the gap is from HSE06 made self-consistent with it.", "Coordinates of k are in the reciprocal axes of the conventional cell."], "structure": {"cell": {"a": 6.392, "b": 10.68, "c": 12.94}, "sites": [["Sr", "4c", 0.2321, 0.25, 0.1287], ["Sr", "8d", 0.2471, 0.5436, 0.3717], ["Ta", "4c", 0.1584, 0.25, 0.5488], ["As", "4c", 0.2366, 0.25, 0.3642], ["As", "8d", 0.2378, 0.5481, 0.1238], ["O", "4c", 0.3657, 0.25, 0.9456]], "relaxed_in": "r²SCAN+rVV10", "starting_structure": "a measured one from the Crystallography Open Database"}, "values": {"band_gap_eV": 1.85, "gap_type": "indirect", "valence_top_at": "Γ", "conduction_bottom_at": "near k = (0, 0.35, 0.16)", "least_direct_gap_eV": 1.9, "least_direct_gap_at": "near k = (0, 0.31, 0.1)", "band_gap_with_spin_orbit_eV": 1.83, "least_direct_gap_with_spin_orbit_eV": 1.87}, "ground_state": {"method": "r²SCAN+rVV10", "program": "dft", "energy_above_hull_meV_per_atom": 0, "band_gap_eV": 1.55, "band_gap_with_spin_orbit_eV": 1.52, "magnetic_order": "none"}, "notes_on_the_results": {"notes": ["At their nearest, the two edges' k-points lie 0.22 Å⁻¹ apart."]}, "run_times": {"this_property": ["HSE06 single point with band energies (32 atoms, 8 k-points, bands at 7 k-points): 74 s on 32 vCPUs (AMD EPYC).", "HSE06 single point with band energies (32 atoms, 4 k-points, bands at 3 k-points): 61 s on 16 vCPUs (AMD EPYC).", "HSE06+SOC single point with band energies (32 atoms, 4 k-points, bands at 3 k-points): 9.5 min on 32 vCPUs (Intel Xeon).", "Together these used 6.0 vCPU-hours."]}}